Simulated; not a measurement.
{"what": "Modifying a surface, as before an etch: added Br, on bare Al(100)", "coverage": "4 Br atoms in the cell, which is 3.1 per nm², or 1/4 for each (1×1) cell of the unreconstructed face", "series": "The coverage changes, through 1, 4, 8, 12, 16 and 24 in the cell.", "method": "Plane-wave PAW DFT in our DFT code, with a smooth cutoff centred on 570 eV, a Γ-centred 3×3 mesh, a dipole correction, and Gaussian smearing of 0.2 eV, extrapolated to zero. Slabs and gases were relaxed in r²SCAN+rVV10. RPBE and rev-vdW-DF2 are single points on the r²SCAN+rVV10 structures and lattice, and of those only rev-vdW-DF2 has dispersion. The cell keeps the untreated lattice, so a modified layer can be strained. Energies have no zero-point, thermal or spin–orbit terms, and none is a barrier. Each slab's energy had a search for lower electronic states, spin-polarised ones included. Each gas is the lowest of a few shapes, in each functional's own lowest spin, which needn't be the measured ground state.", "starting_surface": "Al₈₀, over 127.3 Å². The slab was cut from the bulk crystal, with 5 atomic layers. The lowest 2 are held at the bulk's places.", "search": "Basin hopping with short anneals, on the learned potentials PET-MAD-XS and PET-MAD-S (1.6), which have no spin, tried 8,829 structures, with the added atoms on the surface, in its bonds and beneath it. From the lowest, 200 more were tried on another learned potential. The lowest structures with other added elements were also tried here, first on a learned potential. The surface's own atoms could move, but none was added or lost. A structure didn't count if a molecule had come off, if two like added atoms had bonded, if one lay among the held atoms, or if it stood over 6 Å above the starting top. DFT calculated 20 of them and relaxed 6, with PET-MAD-S choosing the optimiser's steps. DFT ranked them without spin, apart from the few that had a search for lower states. The lowest in this cell needn't be the real surface's form, nor one that it can reach.", "known_errors": "This kind's check against measurements passed for structures, and missed for energies and levels. In r²SCAN+rVV10, 25 bond lengths of adatoms on metals, Si and Ge were off by a mean 1.3% (0.03 Å), and the commonest site was right in all 30 layers, though for I on Ni(100) the lowest structure was a rebuilt one, and not the measured overlayer. It overbound H, O, Cl and I on metals by a mean 12% of the bond to the free atom (0.41 eV in 14 cases, against a mark of 8%), and by 28% in the four with a halogen. On those 14, rev-vdW-DF2 erred by 12% and RPBE by 5%. They take the lowest calculated coverage, which can be below the measured one. In r²SCAN+rVV10, eight changes of a work function, ionisation energy or electron affinity were off by a mean 38% (0.51 eV, against a mark of 25%), and 11 of 12 measured signs were right. The largest error was 87% (2.6 eV), for O on diamond, where the search found a rebuilt layer that the real surface needn't have. Against nine measured enthalpies of reactions among main-group gases, the bare electronic energies were off by a mean 2% (0.16 eV) in r²SCAN+rVV10, 8% in RPBE, 5% in rev-vdW-DF2 and 2% in HSE06. Against four of tungsten's fluorides, which also lack spin–orbit coupling, r²SCAN+rVV10 overbound by a mean 7% (0.9 eV). Removal energies haven't been checked against measurements, and aren't etch rates. They can jump by several eV between coverages, with how well the hole heals. Of about 1,600 whose remaining atoms another calculation also reached, a fifth were over 10% lower with the rest in its lowest known form. RPBE's removal energies can be far below the others'. In one test each on Si, TiN and HfO₂, relaxing the slabs in RPBE at its own volume raised them by 1, 5 and 19% (up to 0.65 eV), which closed under a fifth of that difference. A second search, twice as hard and from another seed, ended over 0.05 eV a cell above or below the first in 3 of 78 plain overlayers, and in 33 of 76 rebuilt layers. Those 33 differed by a median 3% of the mean reaction energy (0.04 eV), and four by over 10%. On the same structures and one k-point, VASP differed from our DFT code by a mean 0.7% in both 173 reaction energies (0.01 eV) and 100 removal energies (0.03 eV). Lower structures can still have been missed. A rebuilt layer's shift of levels depends on the structure that its search ended in, which all the methods share. In 76 such layers a second search moved it by a mean 22% (0.24 eV) in r²SCAN+rVV10, and by up to 2 eV, with a change of sign. It moved 78 plain overlayers' shifts by a mean 4%, and seven of those by 0.05 to 0.5 eV.", "lowest_structure_in_r²SCAN+rVV10": "Back bonds broken in the cell: 13. Added atoms that lie beneath a neighbour: 0. Atoms other than H, N, O, S and halogens that lie over 1.2 Å from the starting places that they best match: 2 Al (up to 4.8 Å; 2 lifted by over 1.5 Å, and at most 1.6). New bonds among the surface's own atoms: 6 Al–Al.", "reaction_energies_eV (negative is downhill)": [{"reaction": "1/2 Br₂(g) → Br(surface)", "mean_from_the_starting_surface": {"r²SCAN+rVV10": -2.04, "RPBE": -1.61, "rev-vdW-DF2": -1.86}, "methods_on_its_sign": "they agree", "mean_from_1_to_4_in_the_cell": {"r²SCAN+rVV10": -2.1, "RPBE": -1.67, "rev-vdW-DF2": -1.9}}, {"reaction": "Br(g) → Br(surface)", "mean_from_the_starting_surface": {"r²SCAN+rVV10": -3.21, "RPBE": -2.73, "rev-vdW-DF2": -3.1}, "methods_on_its_sign": "they agree"}, {"reaction": "HBr(g) → Br(surface) + 1/2 H₂(g)", "mean_from_the_starting_surface": {"r²SCAN+rVV10": -1.52, "RPBE": -1.13, "rev-vdW-DF2": -1.42}, "methods_on_its_sign": "they agree"}], "taking_off_an_atom": {"about": "The energy to take one atom of the surface into the gas, alone or with ligands from within 5 Å. PET-MAD-S ranked up to 12 unlike atoms that have enough within that reach, mostly with only their own and the nearest others, and DFT relaxed what the easiest of those left behind. That had no further search, so each value is an upper bound on its reaction's energy in this cell. A lone atom was taken from a modified site. Bonds and moves are net changes, since a like atom can drop into the hole. Only these products were tried.", "from_this_surface": [{"leaves_as": "AlBr(g)", "its_unpaired_electrons_in_r²SCAN+rVV10": 0, "energy_eV": {"r²SCAN+rVV10": 2.37, "RPBE": 1.58, "rev-vdW-DF2": 1.84}, "methods_on_the_sign": "they agree", "bonds_cut": {"Al–Al": 4}, "its_ligands": "It had 1 of its 1 ligand already.", "atoms_tried": 12, "largest_move_of_the_rest_Å": 0.11}, {"leaves_as": "AlBr₃(g)", "its_unpaired_electrons_in_r²SCAN+rVV10": 0, "energy_eV": {"r²SCAN+rVV10": 1.87, "RPBE": 0.73, "rev-vdW-DF2": 1.59}, "methods_on_the_sign": "they agree", "bonds_cut": {"Al–Al": 4, "Al–Br": 4}, "its_ligands": "It had 1 of its 3 ligands, and took 2 from other atoms.", "atoms_tried": 1, "largest_move_of_the_rest_Å": 0.15}], "from_the_starting_surface": [{"leaves_as": "Al(g)", "its_unpaired_electrons_in_r²SCAN+rVV10": 1, "energy_eV": {"r²SCAN+rVV10": 4.15, "RPBE": 3.53, "rev-vdW-DF2": 3.69}, "methods_on_the_sign": "they agree", "bonds_cut": {"Al–Al": 8}, "atoms_tried": 1, "largest_move_of_the_rest_Å": 0.09}]}, "the_modified_layer": {"about": "All in r²SCAN+rVV10, as means over each group. For the surface's own atoms, two numbers are the values before and after the modification. Bonds are judged by distance. A back bond joins two of the starting surface's atoms, other than H and terminal groups, and counts as broken once it's 25% longer or another atom has gone into it. ICOHP (more negative for a stronger covalent bond, and not a bond energy) and the bond order ICOBI come from our DFT code's own, still provisional projection, and compare only between bonds of the same elements. Bader's charges are left out where their basins are in doubt. Löwdin's depend on the projection, and show only trends.", "added_atoms": [{"atoms": "2 Br, bonded to 2 Al", "height_over_those_Å": 1.84, "Bader_charge_e": -0.84, "Löwdin_charge_e": -0.08, "Br–Al": {"length_Å": 2.516, "range_Å": [2.45, 2.59], "ICOHP_eV": -3.72, "ICOBI": 0.53}}, {"atoms": "2 Br, bonded to 1 Al", "height_over_those_Å": 2.25, "Bader_charge_e": -0.79, "Löwdin_charge_e": -0.2, "Br–Al": {"length_Å": 2.256, "ICOHP_eV": -6.96, "ICOBI": 1.02}}], "lowest_and_highest_added_atom_over_the_starting_top_Å": [1.74, 3.87], "mean_distance_to_the_nearest_like_added_atom_Å": {"Br": 4.56}, "the_surface's_atoms": [{"atoms": "4 Al, bonded to 1 Br of the added atoms", "rise_Å": -0.09, "Bader_charge_e": [0.0, 0.29], "change_of_Löwdin_charge_e": 0.14, "back_bonds_an_atom": {"before": 8.0, "kept": 7.2, "broken": 0.8}, "kept_back_bonds": {"to": "Al", "length_Å": [2.841, 2.81], "ICOHP_eV": [-2.01, -2.03], "ICOBI": [0.313, 0.307]}}, {"atoms": "2 lifted Al, bonded to 1 Br of the added atoms", "rise_Å": 1.62, "Bader_charge_e": [0.0, null], "change_of_Löwdin_charge_e": 0.25, "back_bonds_an_atom": {"before": 8.0, "kept": 1.0, "broken": 7.0, "new": {"Al": 3.0}}, "kept_back_bonds": {"to": "Al", "length_Å": [2.821, 2.656], "ICOHP_eV": [-2.57, -2.96], "ICOBI": [0.389, 0.489]}}], "broken_back_bonds_in_the_cell": 13}, "levels_eV": {"work_function_before_and_after": {"r²SCAN+rVV10": [4.42, 5.05], "RPBE": [4.24, 4.87], "rev-vdW-DF2": [4.44, 5.08]}, "its_change": {"r²SCAN+rVV10": 0.63, "RPBE": 0.63, "rev-vdW-DF2": 0.64}}, "other_structures": {"others_that_r²SCAN+rVV10_relaxed_to_within_0.01_to_0.2_eV_a_cell": 1, "some_with_other_sites_or_bonds (which needn't be the next lowest)": [{"r²SCAN+rVV10_energy_above_this_one_eV_a_cell": 0.67, "added_atoms": "4 Br bonded to 2 Al. Broken bonds of the surface's own: 0."}]}, "structure": {"about": "Relaxed in r²SCAN+rVV10, in Cartesian Å, and without its 48 deepest atoms.", "cell": [[11.281, 0.0, 0.0], [0.0, 11.281, 0.0], [0.0, 0.0, 27.0]], "added": ["Br 8.46 2.81 13.93", "Br 2.94 5.52 13.93", "Br 2.18 0.02 11.82", "Br 6.16 11.09 11.79"], "others": ["Al 8.52 2.87 11.68", "Al 2.89 5.64 11.67", "Al 1.37 7.10 10.05", "Al 7.07 7.05 10.04", "Al 7.00 4.27 10.03", "Al 1.40 4.18 10.02", "Al 9.86 7.06 10.02", "Al 9.88 9.83 10.02", "Al 9.90 1.37 10.00", "Al 9.92 4.32 10.00", "Al 1.34 9.81 9.98", "Al 7.04 1.43 9.97", "Al 7.11 9.76 9.97", "Al 1.37 1.48 9.95", "Al 4.30 7.05 9.95", "Al 4.26 4.23 9.92", "Al 2.84 8.49 8.06", "Al 5.63 2.79 8.03", "Al 2.83 2.80 8.03", "Al 8.48 11.27 8.03", "Al 2.81 0.00 8.02", "Al 5.63 11.27 8.02", "Al 5.64 8.48 8.02", "Al 11.27 11.27 8.01", "Al 2.81 5.65 7.99", "Al 8.47 5.65 7.99", "Al 0.01 5.66 7.98", "Al 8.47 2.85 7.97", "Al 5.66 5.66 7.96", "Al 8.49 8.42 7.94", "Al 11.23 2.86 7.94", "Al 11.24 8.44 7.93"]}, "run_times": ["r²SCAN+rVV10 relaxation of the starting surface in our DFT code, with other functionals' single points (80 atoms): 483 s on 16 vCPUs (AMD EPYC).", "r²SCAN+rVV10 relaxations of a gas in our DFT code, with other functionals' single points, 7 runs (1 to 4 atoms): 29 to 1,029 s each on 8 vCPUs (AMD EPYC, AMD EPYC 9755).", "relaxations with the treatment undone, on the learned potential PET-MAD-S (1.6): 36 s on 32 vCPUs (AMD EPYC 9755).", "r²SCAN+rVV10 relaxations of the surfaces that products leave behind, in our DFT code, with other functionals' single points, 2 runs (79 to 80 atoms): 446 to 651 s each on 32 vCPUs (AMD EPYC, Intel Xeon).", "basin hopping on the learned potentials PET-MAD-XS and PET-MAD-S (1.6), 2 runs (84 atoms): 706 to 953 s each on 16 vCPUs (AMD EPYC, Intel Xeon).", "random changes to structures, with no calculation: 7 s on 4 vCPUs (AMD EPYC).", "relaxations with a learned potential, and not DFT, 2 runs (84 atoms): 2 to 27 s each on one shared H100.", "r²SCAN+rVV10 relaxations of a coverage's candidates in our DFT code, with other functionals' single points (84 atoms): 1,391 s on 32 vCPUs (Intel Xeon)."]}